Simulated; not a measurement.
{"formula": "Pd15AgBi4", "space_group": "P4/mmm", "property": "plasma frequency and Fermi velocity", "method": {"name": "r²SCAN", "program": "The DFT code and BoltzTraP2 26.3.1", "known_error": "In our tests on 28 metals, its plasma frequencies missed the measured ones by 13% in the median and were mostly too high, most of all in the magnets Fe and FeSn, at 1.7 and 2.6 times the measured."}, "notes": ["BoltzTraP2 interpolated the bands from 1056 irreducible k-points. The sums over the Fermi surface are at 300 K, without spin–orbit coupling. The plasma frequency is Drude's, unscreened. All electrons are taken to have one mean free path λ, which isn't calculated. Correlations that make electrons heavier are left out."], "structure": {"cell": {"a": 4.081, "c": 20.281}, "sites": [["Pd", "1a", 0, 0, 0], ["Pd", "2e", 0, 0.5, 0.5], ["Pd", "2g", 0, 0, 0.2017], ["Pd", "2g", 0, 0, 0.4005], ["Pd", "4i", 0, 0.5, 0.0953], ["Pd", "4i", 0, 0.5, 0.2985], ["Ag", "1c", 0.5, 0.5, 0], ["Bi", "2h", 0.5, 0.5, 0.1879], ["Bi", "2h", 0.5, 0.5, 0.3967]], "relaxed_in": "r²SCAN", "starting_structure": "a calculated one from the Alexandria database"}, "values": {"plasma_frequency_eV": 2.27, "rms_fermi_velocity_1e5_m_per_s": 3.41, "resistivity_times_mean_free_path_1e-16_ohm_m2": 36.2, "lowest_plasma_frequency_eV": 1.72, "highest_plasma_frequency_eV": 2.5, "resistivity_times_mean_free_path_along_best_axis_1e-16_ohm_m2": 30.1, "resistivity_times_mean_free_path_along_worst_axis_1e-16_ohm_m2": 60.9}, "ground_state": {"method": "r²SCAN", "program": "dft", "energy_above_hull_meV_per_atom": 6, "magnetic_order": "none"}, "notes_on_the_results": {"notes": ["The plasma frequency is 2.50 eV in the ab plane and 1.72 along c, with a root mean square of 2.27. On their own k-mesh, these sums have 0.29 states per eV and atom at the Fermi level.", "The resistivity times λ is 30.1 × 10⁻¹⁶ Ω m² in the ab plane and 60.9 along c, with a harmonic mean of 36.2."]}, "run_times": {"this_property": ["r²SCAN single point with band energies, 11 runs (20 atoms, 128 k-points): from 11 s (bands at 40 k-points) to 2.4 min (bands at 320 k-points) on 16 vCPUs, summing to 11 min.", "BoltzTraP2, band interpolation and Boltzmann transport, 5 runs (20 atoms): from 3 s (11 bands, 40 irreducible k-points) to 11 s (12 bands, 1,056 irreducible k-points) on 4 vCPUs (AMD EPYC), summing to 25 s.", "Together these used 2.9 vCPU-hours."]}}